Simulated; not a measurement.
{"formula": "NaLiLa2Ti4O12", "space_group": "P1", "property": "effective masses", "method": {"name": "r²SCAN without spin–orbit coupling or phonons, as the bare bands' conductivity masses, averaged over each edge's carriers at 300 K", "program": "The DFT code and BoltzTraP2 26.3.1", "known_error": "In our tests against HSE06 with spin–orbit coupling, r²SCAN's mean masses were 8% off for the electrons of 12 semiconductors and 13% off for the holes of nine, which were mostly too light."}, "notes": ["A carrier's mass is the harmonic mean over directions.", "The distance to the next band is the least at one k-point, among the states within 0.1 eV of the edge.", "Values are capped at 50 mₑ. A heavier mass is only rough, and the interpolation's noise can make it far too light.", "Coordinates of k are in the reciprocal axes of the conventional cell.", "The remaining notes are on the crystal's structure and ground state.", "The gap in r²SCAN is typically 20 to 30% too narrow, by our tests."], "caution": "The crystal's structure or ground state is in some doubt; see the notes after the results.", "structure": {"cell": {"a": 5.407, "b": 5.407, "c": 7.918, "alpha": 89.48, "beta": 89.55, "gamma": 89.34}, "sites": [["Na", "1a", 0.003, -0.0038, 0.0017], ["Li", "1a", 0.0602, 0.0585, 0.5611], ["La", "1a", 0.5048, 0.4958, 0.9836], ["La", "1a", 0.525, 0.5155, 0.4784], ["Ti", "1a", 0.0125, 0.5193, 0.7358], ["Ti", "1a", 0.0154, 0.4965, 0.2398], ["Ti", "1a", 0.505, 0.0065, 0.2397], ["Ti", "1a", 0.5221, 0.0063, 0.7367], ["O", "1a", 0.0478, 0.441, 0.4681], ["O", "1a", 0.2398, 0.2277, 0.7563], ["O", "1a", 0.2462, 0.236, 0.1706], ["O", "1a", 0.2871, 0.7165, 0.2179], ["O", "1a", 0.3167, 0.7111, 0.72], ["O", "1a", 0.4517, 0.0372, 0.4681], ["O", "1a", 0.5605, 0.9662, 0.9641], ["O", "1a", 0.7244, 0.3042, 0.7196], ["O", "1a", 0.7274, 0.2762, 0.2174], ["O", "1a", 0.7644, 0.7537, 0.2567], ["O", "1a", 0.8064, 0.795, 0.666], ["O", "1a", 0.9771, 0.5516, 0.9639]], "relaxed_in": "r²SCAN", "starting_structure": "a calculated one from the Alexandria database"}, "values": {"electron_mass_mₑ": 1.0, "electron_masses_by_direction_mₑ": {"at 5° from the normal to the bc plane": 0.67, "at 5° from b": 0.68, "along c": "over 50"}, "electron_density_of_states_mass_mₑ": 2.2, "effective_density_of_conduction_states_at_300_K_per_cm3": 8.5e+19, "conduction_bottom_at": "Γ", "distance_to_the_next_conduction_band_eV": 0.09, "hole_mass_mₑ": 2.8, "hole_masses_by_direction_mₑ": {"at 2° from [1−10]": 1.7, "at 2° from [110]": 2.2, "normal to the ab plane": 43}, "hole_density_of_states_mass_mₑ": 3.9, "effective_density_of_valence_states_at_300_K_per_cm3": 1.9e+20, "valence_top_at": "zone-boundary point k = (0, 0, 0.5)", "distance_to_the_next_valence_band_eV": 0.23}, "ground_state": {"method": "r²SCAN", "program": "dft", "energy_above_hull_meV_per_atom": 31, "magnetic_order": "none"}, "notes_on_the_results": {"notes": ["The conduction band comes within 0.02 eV of its bottom at the zone-boundary point k = (0, 0, 0.5) too.", "Electrons, whose edge lies at Γ: 0.67 mₑ at 5° from the normal to the bc plane, 0.68 at 5° from b and 77 along c, with a harmonic mean of 1.01. Their band comes within 0.02 eV of that edge at the zone-boundary point k = (0, 0, 0.5), where the gap counts as direct. Their density-of-states mass, with all bands and valleys, is 2.25 mₑ. At the edge's own wavevector, the next band lies 0.10 eV higher. Among the states within 0.1 eV of the edge, that vertical distance falls to about 0.09 eV.", "The remaining notes are on the crystal's structure and ground state.", "The crystal's structure is within 0.1 Å of space group Cm.", "Learned potentials relaxed some other structures of this formula and put them higher, and DFT didn't calculate them, so one may still be lower."]}, "run_times": {"this_property": ["r²SCAN single point with band energies, 5 runs (20 atoms, 36 k-points): from 21 s (bands at 110 k-points) to 46 s (bands at 320 k-points) on 16 vCPUs (Intel Xeon), summing to 2.9 min.", "BoltzTraP2, band interpolation and Boltzmann transport (20 atoms, 7 bands, 645 irreducible k-points): 8 s on 4 vCPUs (AMD EPYC).", "Together these used 46 vCPU-minutes."]}}